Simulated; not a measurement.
{"formula": "Ca2ScHfAs4", "space_group": "P2/m", "property": "electric field gradients and quadrupole couplings", "method": {"name": "r²SCAN", "program": "dft", "known_error": "In our tests on 74 crystals, 83 quadrupole couplings of various elements lay typically 10% from the measured ones, and within 25% four times in five, though small ones can be far off."}, "notes": ["The gradients are for atoms at rest. Vzz is the tensor's principal value of largest size. A coupling is the size of eQVzz/h, for the isotope's tabulated quadrupole moment Q (Stone, IAEA, INDC(NDS)-0833, 2021). A site's number counts its element's sites in the structure's order.", "Spin–orbit coupling is left out, which can move the gradients at and beside Hf. In our tests it moved some heavy elements' by next to nothing, and Bi's in Bi₂Se₃ by over half."], "caution": "Some of these results are doubtful; see the notes after them.", "values": {"sites": {"Ca1": {"Vzz_1e21_V_per_m2": -0.24, "asymmetry": 0.01, "isotope": "43Ca", "quadrupole_coupling_size_MHz": 0.234, "highest_NQR_line_MHz": 0.05}, "Ca2": {"Vzz_1e21_V_per_m2": -0.21, "asymmetry": 0.08, "isotope": "43Ca", "quadrupole_coupling_size_MHz": 0.211, "highest_NQR_line_MHz": 0.045}, "Sc": {"Vzz_1e21_V_per_m2": -0.45, "asymmetry": 0.86, "isotope": "45Sc", "quadrupole_coupling_size_MHz": 2.39, "highest_NQR_line_MHz": 0.471}, "Hf": {"Vzz_1e21_V_per_m2": -3.11, "asymmetry": 0.85, "isotope": "177Hf", "quadrupole_coupling_size_MHz": 253, "highest_NQR_line_MHz": 50.1}, "As1": {"Vzz_1e21_V_per_m2": -1.4, "asymmetry": 0.03, "Vzz_axis": "at 57° to its shortest bond (to Hf)", "isotope": "75As", "quadrupole_coupling_size_MHz": 10.5, "highest_NQR_line_MHz": 5.27}, "As2": {"Vzz_1e21_V_per_m2": -1.65, "asymmetry": 0.43, "Vzz_axis": "at 59° to its shortest bond (to Hf)", "isotope": "75As", "quadrupole_coupling_size_MHz": 12.4, "highest_NQR_line_MHz": 6.4}}}, "structure": {"cell": {"a": 6.869, "b": 3.96, "c": 7.146, "beta": 108.6}, "sites": [["Ca", "1a", 0, 0, 0], ["Ca", "1e", 0.5, 0.5, 0], ["Sc", "1f", 0, 0.5, 0.5], ["Hf", "1g", 0.5, 0, 0.5], ["As", "2m", 0.2444, 0, 0.7229], ["As", "2n", 0.2621, 0.5, 0.2773]], "relaxed_in": "r²SCAN", "starting_structure": "a calculated one from the Alexandria database"}, "ground_state": {"method": "r²SCAN", "program": "dft", "energy_above_hull_meV_per_atom": 40, "magnetic_order": "none"}, "notes_on_the_results": {"notes": ["At As1, a coarser mesh of k-points changes the gradient by 6%.", "By Löwdin's projections, As1's p orbital along the axis of Vzz holds 1.37 electrons, and the two across it 1.35 each on average; As2's p orbital along the axis of Vzz holds 1.37 electrons, and the two across it 1.34 each on average. These counts move charge from anions to cations, so they compare only between sites with like neighbours, and to about 0.03 electron. In our tests an imbalance of under 0.2 electron followed the gradient poorly.", "At Ca1, Ca2, Sc and Hf, a coarser mesh of k-points may change the gradient by up to a quarter, or by 0.04 × 10²¹ V/m² where it is small.", "Where the asymmetry is near 1, Vzz's sign and axis say little."]}, "run_times": {"this_property": ["r²SCAN single point with electric field gradients, 2 runs (8 atoms): 20 s (1,008 k-points) and 41 s (2,112 k-points) on 16 vCPUs (AMD EPYC).", "r²SCAN single point (8 atoms, 480 k-points): 16 s on 16 vCPUs (AMD EPYC).", "Together these used 21 vCPU-minutes."]}}